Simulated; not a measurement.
{"film": "W", "face": "W(110)", "precursor": "W(C6H6)2", "co_reactants": ["N2H4"], "abbreviations": {"C6H6": "benzene, C6H6"}, "about": "A calculated cycle of thermal atomic layer deposition (ALD), in growth on one face of the film itself, so it says nothing of nucleation on another material. Its values are calculated, and use a measurement only where they say so. The precursor and the process may never have been tried, and volatility wasn't calculated. * marks an adsorbed species, (g) a gas and (s) a solid. Formulas show which atoms are joined, and no multiple bonds.", "caveat": "In rev-vdW-DF2's tests of this slab with Cl, CO and an adatom, a finer k-mesh than the energies' moved an energy of adsorption by up to 0.04 eV (2.1%), a wider cell (where the site was the same) by 0.010 eV (0.5%), and more held layers by 0.02 eV (0.8%), where the percentages are of those energies' mean size.", "series": ["Thermal ALD on W(110) with N2H4, in which the metal's precursor changes", "Thermal ALD on W(110) from W(C6H6)2, in which the co-reactant changes", "Thermal ALD from W(C6H6)2 and N2H4, in which the film or its face changes"], "conditions": "W(C6H6)2 at 10 Pa for 2 s, then N2H4 at 100 Pa for 10 s, each followed by 5 s in vacuum.", "method": {"slab": "The slab was cut from the crystal at rev-vdW-DF2's lattice (a = 3.172 Å), and is 6.7 Å thick, with its lowest 50% of atoms held.", "dft": "Plane-wave PAW DFT in our DFT code. Each adsorbed fragment and each step was calculated alone on a slab about 11 to 14 Å wide. Learned potentials proposed poses and paths, and rev-vdW-DF2 gave the structures and the adsorbates' harmonic vibrations. r²SCAN+rVV10, optB88-vdW and RPBE are single points on those. optB88-vdW is close kin to rev-vdW-DF2, so their agreement shows little. RPBE has no dispersion, and can leave a molecule unbound on those structures, which acts as a false barrier to its landing, so its kinetics means little for bulky precursors.", "network": "The steps were listed by rule: the loss of each ligand, the scissions of small fragments, chosen transfers of H and of ligands, and the ways to volatile products. A step outside that list may be faster. A metal complex or silane that any of our cycles doses is taken only in the pose in which it lands, even where a step makes it on the face. Some have a form that is lower by 0.2 to about 2 eV, so such a step can be far too slow. A larger ligand breaks down only by the one or two routes that a rough search with the learned potential PET-MAD found easiest, and takes H in one order. That choice matters: for one Ru precursor, adding other cycles' carbon fragments cut the growth 7 to 600 times, and the precursor's own deposition thousands of times.", "rates": "Harmonic transition-state theory, on the adsorbates' own modes less a saddle's lowest, with those under 50 cm⁻¹ raised to that, and ideal gases with their full entropy. There's no tunnelling, and equivalent paths count once. Diffusion and a molecule's landing in its adsorbed state are assumed to have no barrier. An atom joins or leaves a solid, with no barrier, as a bare adatom. On a flat face a lone one usually lies well above the solid, so the last ligand may leave more easily at a real step or island. A metal atom can also do so with one of the face's O, as at a kink, and in a further run with one halogen. Either can give etching, which may or may not be real. Where DFT's layers of a compound film's own elements, or of Al or Zn, gather into islands, atoms also pass straight between those and the solids, which can speed etching as well as growth, though a step's values are a lone adatom's. Other atoms first have to leave theirs.", "simulation": "Our own mean-field rate equations, with 15 sites a nm² and nothing fitted to measurements, ran from the clean face for up to 100 cycles. Residues can go on building up for thousands, so even a growth that isn't marked as still changing may later fall, or stop. By-products never return, one with a metal, Si or B but no C or H leaves no faster than its vapour pressure in that functional allows (where it isn't also a reactant, and the calculated solids and 100 Pa of O2 can make it up; RPBE's is often many powers of ten above the others', and can give false etching), and the face keeps its structure. In a cycle, residues stay on top and block the face, and a solid that their chemical potentials favour is only noted. The precursor was also run by itself, on the steps that all its cycles on this face share, and once more with its metal's carbides, nitrides, oxides and phosphides free to grow and one atomic layer of the film within reach. Any carbon of its own can also become graphite, with no barrier, in a third such run, and in no other. In those three its own O, and its N except on a nitride, are crowded as its other fragments are. No other solid has a surface of its own, so the model can miss the growth of an oxide that ends a real window. The cycles ended sooner only where they repeated exactly, or were very slow to integrate. Any others are marked as still changing if their deposit varied by over 5% plus 0.005 atoms a nm² in the last 30, unless they swing. A swing's mean can depend on the time steps. Bare foreign adatoms that are under 1e-20 a site name no solid, unless the face also holds islands of them, or bare carbon chains.", "crowding": "A fragment's binding weakens as in DFT's layers of it, or of one with the same two or more atoms other than H, and steeply beyond the densest, which a small cell can make too sharp for a large ligand. Any other, and NH3, is raised by the layer's spreading pressure times its van der Waals footprint, and if it's volatile by at most its binding. Any attraction in DFT's layers is left out, unless single atoms gather into islands. A gas with a calculated vapour pressure counts as volatile above 1e-4 Pa, a sharp switch that can itself start or stop the growth. Only this cycle's own layers lend their curves, so another cycle on this face may crowd the same fragment differently. A molecule that may lie on top of the layer takes almost no room, so one that evaporates slowly can pile up past a layer. A metal complex's saddle is raised as its reactants are, and any other by the mean of its two sides. There are no hydrogen bonds between unlike species, so NH3 and H2O are hindered too much. In 5678 of our rev-vdW-DF2 calculations of a fragment or a saddle in a layer of another, made after this rule was chosen, the mean rise was 0.52 eV, and 0.80 eV by this rule, whose mean error was 0.50 eV (77% of the rises' mean size). 40% of those layers were of O, CO, Cl or F, and 75% on pure metals. A full layer can jam, since a step's products need their whole size in it, which can give a false lack of growth. Growth can be very sensitive to those sizes: making one residue 7% smaller cut one cycle's a hundredfold, and giving fragments that differ only in H their own sizes, in place of one, moved some onsets by over 200 K, in several functionals alike. The model also assumes that H crowds only H, that bare metal atoms crowd only each other, that a co-reactant's own O, N, halogen, Si, B, Al or Zn species crowd only each other (but for O beside a halide or oxide precursor), and that all the rest crowd each other. In DFT's layers those groups do crowd each other. The assumption stands in for a real layer's defects and for reactions on top of it, so the groups' amounts can add up to more than a real face holds. One further run has a single group. Where a layer was calculated in two cells, and its lone fragment binds more strongly in the wider one than in the narrower, that gain is left out, as is any smaller repulsion."}, "checks_against_measurements": ["This model missed our pass mark against published processes (70% of each outcome right, and temperatures within 50 K, better than guessing their median and 75% in order). So did an earlier version, whose cases guided its changes. It ran at its own doses, on flat faces, and is fitted to no case, but wasn't built blind to any. Growth counted, self-limited or not, at any temperature that the paper tried, unless one foreign solid stayed favoured. The figures are rev-vdW-DF2's. Its new cases are too few for a pass. Of 6 processes that grew the metal, it grew it in 3, but all of those are just old cases with one more dose. In 6 that grew an oxide or a nitride, it grew no metal, but nothing else either. For 7 precursors, its temperatures of decomposition were a mean 219 K from the published ones (42% of the absolute temperature; +162 K with its sign), or 120 K (23%; +40 K) if their carbon can become graphite, against 85 K for guessing their median. Many of the published ones are only upper bounds, and one is disputed. On the old cases, which are no test of the changes, it grew the metal in 19 of the 24 that did (RPBE in 4, and rev-vdW-DF2 in 2 if every adsorbate crowds every other), and wrongly in 3 of the 11 that didn't. It was off by 78 K (16%; +58 K) in 18 lowest reported temperatures of growth, against 47 K for guessing, and by 267 K (50%; +255 K) in 8 of decomposition, or 126 K (24%; +37 K) with graphite, against 86 K. Temperatures outside 50 to 650 °C count as those ends, and without graphite 9 of the 15 precursors didn't decompose below 650 °C. Most of the processes that grew the metal burn the ligands of Ru, Rh or Ir, and none confirms the model's growth from a chloride, or of a silicide or an aluminide.", "The model also missed our pass mark on published processes for Co, Cu, Ni, Pt, W and four nitrides, with no silicide or aluminide among them. They were listed beforehand, but the model was then changed after runs on closely related cycles, and a few weren't calculated. In rev-vdW-DF2 it grew the metal in 13 of 15 that did (7 if every adsorbate crowds every other, and 4 in RPBE), though two of those were only a Cu precursor's own decomposition. The count stayed at 13 until more of nitrogen's steps were added, which made it 14, but that came after these results had been seen, so the gain is no test. It grew the metal in just 2 of 12 more that had been set aside as poorer tests. It grew a conducting nitride in 2 of 10 that did, and only from 450 °C. Of 28 that gave an oxide, another nitride or nothing, it wrongly grew the conductor in 11 (4 with that crowding), and nothing in 14. With O₂ or O₃ as the only co-reactant, all 12 processes of Co, Cu, Ni and W really gave oxides, but it gave the metal in 7. It was off by a mean 122 K (23% of the absolute temperature; +89 K with its sign) in 11 lowest reported temperatures of growth, most of all on the nitrides, against 79 K for guessing their median. In 11 temperatures of decomposition, many only bounds and none on Cu or Ni, it was off by 264 K (51%; +264 K), or 135 K (26%; +84 K) with graphite, against 66 K. Those figures count as 650 °C the 2 that didn't grow below that, and the 7 that didn't decompose (1 with graphite).", "Against the tabulated enthalpies of 26 whole reactions of 12 precursors (halides, carbonyls and RuO₄), for each molecule of precursor, the mean absolute error was 1.57 eV (47% of the mean size) in rev-vdW-DF2, 1.59 (47%) in r²SCAN+rVV10, 1.94 (57%) in optB88-vdW and 1.76 (52%) in RPBE. Every one was too far uphill in every method, so the methods' spread doesn't show this error. VASP repeated three of them in all but RPBE, and was a further 0.05 to 0.36 eV uphill (2% to 13% of the error). In rev-vdW-DF2, 93 differences between them of over 0.3 eV (5.1 on average) were 15% off, and 95% had the right sign. So rev-vdW-DF2 missed our pass mark (0.5 eV and 15%). For 3 that burn two precursors' ligands, the mean absolute error was 5.53 eV (8.9% of the mean size) in rev-vdW-DF2, 4.46 (7.1%) in r²SCAN+rVV10, 5.67 (9.1%) in optB88-vdW and 4.88 (7.8%) in RPBE. So rev-vdW-DF2 missed our pass mark (the same).", "Against 15 barriers of small molecules on Ru, Rh, Ir and NiAl, derived from measurements (three are those of functionals that match molecular beams, one of them RPBE), the mean absolute error was 0.41 eV (46% of the mean size) in rev-vdW-DF2, 0.50 (55%) in r²SCAN+rVV10, 0.35 (39%) in optB88-vdW and 0.16 (18%) in RPBE. On average rev-vdW-DF2 put the 7 from the gas 0.56 eV (77%) too low, the 5 splittings on the surface 0.29 eV (31%) too low and the 3 recombinations 0.28 eV (22%) too high. In rev-vdW-DF2, 29 differences between them of over 0.2 eV (0.87 on average) were 58% off, and 86% had the right sign. So rev-vdW-DF2 missed our pass mark (0.2 eV and 25%, with differences under 50% off and 85% right in sign). RPBE met it. Trends between faces are barely tested. No measured case had a halogen, a precursor or a large ligand, or was on Mo or a silicide.", "Against 9 binding energies of H, O and small molecules on Ru, Rh and Ir, derived from measurements, the mean absolute error was 0.33 eV (29% of the mean size) in rev-vdW-DF2, 0.49 (43%) in r²SCAN+rVV10, 0.33 (29%) in optB88-vdW and 0.29 (25%) in RPBE. In rev-vdW-DF2, all of them were too strong. RPBE's error is mostly that of NH₃ and two alkanes, which it binds too weakly or not at all. In rev-vdW-DF2, 7 differences between them of over 0.2 eV (0.61 on average) were 25% off, and 100% had the right sign. So rev-vdW-DF2 missed our pass mark (0.2 eV and 25%, with differences under 50% off and 85% right in sign). Trends between faces are barely tested. No measured case had a halogen, a precursor or a large ligand, or was on Mo or a compound."], "this_network": {"fragments": 56, "steps": {"with a saddle": 74, "with an estimated top": 2}, "layers": 12}, "how_steps_are_given": "Each functional's list is the reaction energy and the barrier (electronic, in eV), and log10 of the rate constant per second at 200, 300 and 400 °C. All are for the bare face, and count from reactants that lie apart, so crowding changes them. A rate is the constant times each reactant's coverage, and a landing's is for one site at its dose's pressure. The bonds and the prefactor are rev-vdW-DF2's, and the prefactor goes with the electronic barrier at 300 °C. The lists of fastest steps rank only scissions, chosen transfers and desorption, and not additions or most other reverse steps, which may be faster.", "cycle": {"simulation": "rev-vdW-DF2's at 575 °C", "outcome": "self-limited growth, with solid WC favoured", "its last cycle's balance for each W atom, to two figures, without traces but with side reactions, which an endless supply of gas can make huge": "W(C6H6)2(g) + 25000 N2H4(g) → W(s) + 0.91 C6H6(g) + 6.5 HCN(g) + 50000 H2(g) + 25000 N2(g)", "route": "One closed route along that cycle's net flows, for one unit of W. Others run beside it, so its net reaction needn't be the balance.", "net": {"reaction": "W(C6H6)2(g) + 3 N2H4(g) → W(s) + C6H6(g) + 6 HCN(g) + 6 H2(g)", "electronic energy, and free energy at 200, 300 and 400 °C with each gas at 1 bar, in eV": {"rev-vdW-DF2": [4.72, -3.2, -4.5, -5.81], "r²SCAN+rVV10": [5.52, -2.4, -3.7, -5.01], "optB88-vdW": [4.05, -3.87, -5.17, -6.48], "RPBE": [3.29, -4.63, -5.93, -7.24]}, "agreement": "The functionals agree on the sign at 300 °C, where they differ by up to 2.23 eV, or 46% of its mean size.", "by_other_methods": {"about": "Enthalpy at 298 K, partly from measurement. The gases and the solid's free atoms are in each method, in Gaussians, with rev-vdW-DF2's vibrations. The atoms condense by their elements' measured enthalpies of sublimation (CRC Handbook, 2000), and a compound forms from its elements in rev-vdW-DF2. It has no spin–orbit coupling, whose lowering of a heavy atom would put deposition further downhill. No rate or simulation uses it. Against the tabulated enthalpies of 12 reductions of gaseous halides and oxides by H₂, the mean absolute error was 0.46 eV (20% of the mean size) in ωB97M-V, 0.55 (23%) in ωB97M(2) and 0.35 (15%) in CCSD(T). So ωB97M-V missed our pass mark (0.5 eV and 15%). On the 26 reactions by which the slabs' methods were checked, the mean absolute error was 0.72 eV (21% of the mean size) in ωB97M-V, 0.85 (25%) in ωB97M(2) and 0.32 (9.4%) in CCSD(T). On the 3 that burn ligands, the mean absolute error was 1.68 eV (2.7% of the mean size) in ωB97M-V, 1.68 (2.7%) in ωB97M(2) and 0.32 (2.1%) in CCSD(T) (on the 1 that gave a value). No scored case had Rh or Ir.", "enthalpy_at_25_°C_eV": {"CCSD(T)": 2.0, "ωB97M-V": 2.34, "ωB97M(2)": 2.9}}}, "doses": [{"dose": "W(C6H6)2", "sum": "W(C6H6)2(g) → W(s) + C6H6(g) + 3 H2(g) + 3 C2*", "steps": [{"step": "W(C6H6)2(g) → W(C6H6)2*", "rev-vdW-DF2": [-1.89, 0.0, 3.6, 3.6, 3.6], "r²SCAN+rVV10": [-2.2, 0.0, 3.6, 3.6, 3.6], "optB88-vdW": [-1.69, 0.0, 3.6, 3.6, 3.6], "RPBE": [-0.03, 0.0, 1.2, 1.1, 1.2]}, {"step": "W(C6H6)2* → W(cyclo[CCHCHCHCHCH])(C6H6)* + H*", "rev-vdW-DF2": [-4.67, 0.62, 7.3, 8.2, 8.9], "r²SCAN+rVV10": [-5.17, 0.58, 7.7, 8.6, 9.2], "optB88-vdW": [-4.54, 0.68, 6.7, 7.7, 8.4], "RPBE": [-3.76, 0.66, 7.0, 7.9, 8.6], "bonds_at_the_saddle": "C–H 1.58 Å", "log10_prefactor": 13.7}, {"step": "W(cyclo[CCHCHCHCHCH])(C6H6)* → W(C6H6)* + cyclo[CCHCHCHCHCH]*", "rev-vdW-DF2": [0.29, 0.99, 2.4, 4.4, 5.8], "r²SCAN+rVV10": [0.24, 1.16, 0.7, 3.0, 4.6], "optB88-vdW": [0.33, 0.84, 4.1, 5.8, 7.0], "RPBE": [0.33, 0.49, 7.8, 8.9, 9.6], "bonds_at_the_saddle": "W–C 3.14 Å", "log10_prefactor": 13.2}, {"step": "W(C6H6)* → W* + C6H6*", "rev-vdW-DF2": [-0.04, 0.43, 8.0, 8.9, 9.5], "r²SCAN+rVV10": [-0.08, 0.52, 6.9, 8.0, 8.8], "optB88-vdW": [-0.1, 0.33, 9.0, 9.7, 10.2], "RPBE": [-0.19, 0.36, 8.7, 9.5, 10.0], "bonds_at_the_saddle": "W–C 3.37 Å", "log10_prefactor": 12.6}, {"step": "C6H6* → C6H6(g)", "rev-vdW-DF2": [2.53, 2.53, -10.4, -5.7, -2.4], "r²SCAN+rVV10": [2.95, 2.95, -14.9, -9.3, -5.5], "optB88-vdW": [2.29, 2.29, -7.8, -3.5, -0.6], "RPBE": [0.97, 0.97, 6.2, 8.0, 9.3], "log10_prefactor": 16.6}, {"step": "cyclo[CCHCHCHCHCH]* → CHCHCHCHCCH*", "rev-vdW-DF2": [-1.36, 0.68, 6.4, 7.5, 8.3], "r²SCAN+rVV10": [-1.63, 0.62, 7.0, 8.0, 8.8], "optB88-vdW": [-1.19, 0.76, 5.5, 6.8, 7.7], "RPBE": [-1.3, 0.73, 5.8, 7.0, 7.9], "bonds_at_the_saddle": "C–C 1.99 Å", "log10_prefactor": 13.5}, {"step": "CHCHCHCHCCH* → CHCCHCHCCH* + H*", "rev-vdW-DF2": [-1.1, 0.47, 8.9, 9.7, 10.2], "r²SCAN+rVV10": [-1.24, 0.48, 8.9, 9.7, 10.2], "optB88-vdW": [-1.13, 0.5, 8.7, 9.5, 10.0], "RPBE": [-1.23, 0.54, 8.2, 9.1, 9.8], "bonds_at_the_saddle": "C–H 1.46 Å", "log10_prefactor": 13.9}, {"step": "CHCCHCHCCH* → CHCCHCHC* + CH*", "rev-vdW-DF2": [-0.09, 1.0, 3.0, 4.8, 6.1], "r²SCAN+rVV10": [-0.24, 0.99, 3.1, 4.9, 6.2], "optB88-vdW": [-0.05, 1.05, 2.4, 4.3, 5.7], "RPBE": [-0.01, 1.13, 1.5, 3.6, 5.0], "bonds_at_the_saddle": "C–C 2.05 Å", "log10_prefactor": 13.6}, {"step": "CHCCHCHC* → CCHCHC* + CH*", "rev-vdW-DF2": [-0.34, 0.93, 4.2, 5.8, 7.0], "r²SCAN+rVV10": [-0.53, 0.94, 4.1, 5.8, 6.9], "optB88-vdW": [-0.33, 0.95, 4.0, 5.7, 6.9], "RPBE": [-0.42, 0.95, 4.0, 5.7, 6.9], "bonds_at_the_saddle": "C–C 2.03 Å", "log10_prefactor": 14.0}, {"step": "CCHCHC* → CCHCC* + H*", "rev-vdW-DF2": [-0.03, 0.98, 3.6, 5.2, 6.4], "r²SCAN+rVV10": [-0.11, 1.03, 3.1, 4.8, 6.0], "optB88-vdW": [0.05, 1.07, 2.7, 4.5, 5.7], "RPBE": [0.05, 1.08, 2.6, 4.4, 5.6], "bonds_at_the_saddle": "C–H 1.41 Å", "log10_prefactor": 13.9}, {"step": "CCHCC* → CHC* + C2*", "rev-vdW-DF2": [-1.31, 0.26, 10.4, 10.8, 11.1], "r²SCAN+rVV10": [-1.62, 0.16, 11.5, 11.7, 11.9], "optB88-vdW": [-1.29, 0.31, 9.8, 10.4, 10.7], "RPBE": [-1.33, 0.33, 9.7, 10.2, 10.6], "bonds_at_the_saddle": "C–C 1.80 Å", "log10_prefactor": 13.1}, {"step": "CHC* → C2* + H*", "rev-vdW-DF2": [-0.15, 1.0, 3.8, 5.5, 6.7], "r²SCAN+rVV10": [-0.28, 1.04, 3.5, 5.2, 6.4], "optB88-vdW": [-0.13, 1.04, 3.5, 5.2, 6.4], "RPBE": [-0.12, 1.08, 3.0, 4.9, 6.1], "bonds_at_the_saddle": "C–H 1.61 Å", "log10_prefactor": 14.3}, {"step": "CH* → C* + H*", "times": "2", "rev-vdW-DF2": [0.11, 1.28, 0.6, 2.8, 4.4], "r²SCAN+rVV10": [0.01, 1.27, 0.7, 2.9, 4.4], "optB88-vdW": [0.17, 1.33, 0.1, 2.3, 4.0], "RPBE": [0.25, 1.32, 0.2, 2.5, 4.1], "bonds_at_the_saddle": "C–H 1.58 Å", "log10_prefactor": 14.1}, {"step": "2 C* → C2*", "rev-vdW-DF2": [-0.17, 1.71, -4.8, -1.7, 0.5], "r²SCAN+rVV10": [-0.07, 1.87, -6.5, -3.1, -0.7], "optB88-vdW": [-0.24, 1.65, -4.1, -1.1, 1.0], "RPBE": [-0.37, 1.5, -2.5, 0.2, 2.2], "bonds_at_the_saddle": "C–C 2.04 Å", "log10_prefactor": 13.4}, {"step": "2 H* → H2*", "times": "3", "rev-vdW-DF2": [1.03, 1.07, 2.5, 4.6, 6.0], "r²SCAN+rVV10": [1.21, 1.23, 0.6, 3.0, 4.8], "optB88-vdW": [1.0, 1.05, 2.8, 4.7, 6.1], "RPBE": [1.01, 1.06, 2.7, 4.7, 6.1], "bonds_at_the_saddle": "H–H 1.05 Å", "log10_prefactor": 14.0}, {"step": "H2* → H2(g)", "times": "3", "rev-vdW-DF2": [0.43, 0.43, 10.3, 11.0, 11.5], "r²SCAN+rVV10": [0.58, 0.58, 8.8, 9.7, 10.4], "optB88-vdW": [0.37, 0.37, 11.0, 11.5, 11.9], "RPBE": [0.25, 0.25, 12.2, 12.6, 12.8], "log10_prefactor": 14.8}, {"step": "W* → W(s)", "reaction_energy_eV": {"rev-vdW-DF2": -1.3, "r²SCAN+rVV10": -1.36, "optB88-vdW": -1.22, "RPBE": -1.2}}]}, {"dose": "N2H4", "sum": "3 N2H4(g) + 3 C2* → 6 HCN(g) + 3 H2(g)", "steps": [{"step": "N2H4(g) → N2H4*", "times": "3", "rev-vdW-DF2": [-1.85, 0.0, 5.2, 5.1, 5.1], "r²SCAN+rVV10": [-2.04, 0.0, 5.2, 5.1, 5.1], "optB88-vdW": [-1.8, 0.0, 5.2, 5.1, 5.1], "RPBE": [-1.03, 0.0, 5.2, 5.1, 5.1]}, {"step": "N2H4* → NH2NH* + H*", "times": "3", "rev-vdW-DF2": [-1.33, 0.58, 8.9, 9.6, 10.2], "r²SCAN+rVV10": [-1.48, 0.61, 8.6, 9.4, 10.0], "optB88-vdW": [-1.3, 0.62, 8.4, 9.3, 9.9], "RPBE": [-1.22, 0.62, 8.4, 9.3, 9.9], "bonds_at_the_saddle": "N–H 1.39 Å", "log10_prefactor": 14.8}, {"step": "NH2NH* → NH2N* + H*", "times": "3", "rev-vdW-DF2": [-0.66, 1.07, 3.9, 5.6, 6.8], "r²SCAN+rVV10": [-0.81, 1.08, 3.8, 5.5, 6.7], "optB88-vdW": [-0.61, 1.13, 3.3, 5.1, 6.4], "RPBE": [-0.63, 1.12, 3.3, 5.1, 6.4], "bonds_at_the_saddle": "N–H 1.40 Å", "log10_prefactor": 15.0}, {"step": "NH2N* → NH2* + N*", "times": "3", "rev-vdW-DF2": [-1.97, 0.45, 9.2, 9.9, 10.5], "r²SCAN+rVV10": [-2.12, 0.47, 8.9, 9.7, 10.2], "optB88-vdW": [-2.02, 0.41, 9.5, 10.2, 10.7], "RPBE": [-1.95, 0.4, 9.6, 10.3, 10.8], "bonds_at_the_saddle": "N–N 1.79 Å", "log10_prefactor": 13.8}, {"step": "C2* → 2 C*", "times": "3", "rev-vdW-DF2": [0.17, 1.89, -6.3, -2.8, -0.4], "r²SCAN+rVV10": [0.07, 1.94, -6.9, -3.3, -0.8], "optB88-vdW": [0.24, 1.89, -6.3, -2.8, -0.4], "RPBE": [0.37, 1.86, -6.0, -2.6, -0.2], "bonds_at_the_saddle": "C–C 2.04 Å", "log10_prefactor": 13.8}, {"step": "NH2* → NH* + H*", "times": "3", "rev-vdW-DF2": [-0.98, 0.58, 9.0, 9.8, 10.3], "r²SCAN+rVV10": [-1.17, 0.51, 9.7, 10.3, 10.8], "optB88-vdW": [-0.92, 0.66, 8.1, 9.0, 9.7], "RPBE": [-0.89, 0.66, 8.2, 9.1, 9.7], "bonds_at_the_saddle": "N–H 1.23 Å", "log10_prefactor": 14.8}, {"step": "NH* → H* + N*", "times": "3", "rev-vdW-DF2": [-0.22, 1.24, 1.7, 3.7, 5.2], "r²SCAN+rVV10": [-0.34, 1.28, 1.3, 3.4, 4.9], "optB88-vdW": [-0.2, 1.29, 1.2, 3.3, 4.8], "RPBE": [-0.24, 1.24, 1.7, 3.7, 5.2], "bonds_at_the_saddle": "N–H 1.36 Å", "log10_prefactor": 14.7}, {"step": "C* + N* → CN*", "times": "6", "rev-vdW-DF2": [0.63, 2.13, -9.4, -5.5, -2.7], "r²SCAN+rVV10": [0.75, 2.32, -11.5, -7.2, -4.2], "optB88-vdW": [0.63, 2.11, -9.2, -5.3, -2.6], "RPBE": [0.54, 2.02, -8.2, -4.5, -1.9], "bonds_at_the_saddle": "C–N 1.85 Å", "log10_prefactor": 13.3}, {"step": "CN* + H* → HCN*", "times": "6", "rev-vdW-DF2": [0.06, 1.25, 0.4, 2.7, 4.3], "r²SCAN+rVV10": [0.16, 1.4, -1.2, 1.3, 3.2], "optB88-vdW": [0.03, 1.25, 0.4, 2.7, 4.3], "RPBE": [0.04, 1.28, 0.0, 2.4, 4.1], "bonds_at_the_saddle": "C–H 1.61 Å", "log10_prefactor": 13.6}, {"step": "HCN* → HCN(g)", "times": "6", "rev-vdW-DF2": [3.62, 3.62, -20.9, -14.3, -9.6], "r²SCAN+rVV10": [4.06, 4.06, -25.6, -18.1, -12.9], "optB88-vdW": [3.44, 3.44, -19.0, -12.7, -8.3], "RPBE": [2.87, 2.87, -12.9, -7.7, -4.0], "log10_prefactor": 17.5}, {"step": "2 H* → H2*", "times": "3", "values": "as above"}, {"step": "H2* → H2(g)", "times": "3", "values": "as above"}]}]}, "competing_reactions": {"fastest_steps_of_each_reactant_and_ligand": {"W(C6H6)2*": [{"step": "W(C6H6)2* → W(cyclo[CCHCHCHCHCH])(C6H6)* + H*", "values": "as above"}, {"step": "W(C6H6)2* → W(C6H6)* + C6H6*", "note": "Its top isn't a converged saddle, but is held where a learned potential's was.", "rev-vdW-DF2": [-4.34, 2.4, 4.0, 5.1], "r²SCAN+rVV10": [-4.84, 0.85, 3.0, 4.5, 5.5], "optB88-vdW": [-4.17, 0.89, 2.6, 4.1, 5.2], "RPBE": [-3.4, 0.77, 3.9, 5.2, 6.2], "log10_prefactor": 12.0}, {"step": "W(C6H6)2* → W(C6H6)2(g)", "rev-vdW-DF2": [1.89, 1.89, -4.3, -0.8, 1.7], "r²SCAN+rVV10": [2.2, 2.2, -7.7, -3.6, -0.7], "optB88-vdW": [1.69, 1.69, -2.2, 1.0, 3.2], "RPBE": [0.03, 0.03, 13.0, 13.1, 13.1], "log10_prefactor": 15.8}], "N2H4*": [{"step": "N2H4* → 2 NH2*", "rev-vdW-DF2": [-2.76, 0.25, 11.4, 11.7, 12.0], "r²SCAN+rVV10": [-2.91, 0.36, 10.2, 10.8, 11.2], "optB88-vdW": [-2.8, 0.21, 11.8, 12.1, 12.3], "RPBE": [-2.68, 0.26, 11.3, 11.7, 12.0], "bonds_at_the_saddle": "N–N 1.78 Å", "log10_prefactor": 13.9}, {"step": "N2H4* → NH2NH* + H*", "values": "as above"}, {"step": "N2H4* → N2H4(g)", "rev-vdW-DF2": [1.85, 1.85, -1.6, 1.6, 3.9], "r²SCAN+rVV10": [2.04, 2.04, -3.6, 0.0, 2.5], "optB88-vdW": [1.8, 1.8, -1.1, 2.0, 4.2], "RPBE": [1.03, 1.03, 7.1, 8.8, 10.0], "log10_prefactor": 17.9}], "C6H6*": [{"step": "C6H6* → cyclo[CCHCHCHCHCH]* + H*", "rev-vdW-DF2": [-0.04, 0.84, 5.8, 7.1, 8.1], "r²SCAN+rVV10": [-0.09, 5.1, 6.5, 7.6], "optB88-vdW": [-0.04, 0.87, 5.5, 6.9, 7.9], "RPBE": [-0.03, 0.89, 5.3, 6.7, 7.7], "bonds_at_the_saddle": "C–H 1.68 Å", "log10_prefactor": 14.5}, {"step": "C6H6* → CHCHCHCHCHCH*", "rev-vdW-DF2": [-0.45, 0.97, 3.1, 4.8, 6.0], "r²SCAN+rVV10": [-0.64, 0.99, 2.8, 4.6, 5.8], "optB88-vdW": [-0.32, 1.0, 2.7, 4.5, 5.7], "RPBE": [-0.34, 1.0, 2.7, 4.4, 5.7], "bonds_at_the_saddle": "C–C 1.96 Å", "log10_prefactor": 13.3}, {"step": "C6H6* → C6H6(g)", "values": "as above"}]}, "the_precursor_alone": {"about": "One dose and purge of the precursor on the clean face at 400 °C, in rev-vdW-DF2's simulation.", "gases_given_off_less_taken_up_per_nm2": {"H2(g)": 7.0, "W(C6H6)2(g)": -1.5, "C6H6(g)": 0.73}, "left_on_each_nm2": {"C2*": 7.0}, "one_of_its_routes": "W(C6H6)2(g) → W(s) + C6H6(g) + 3 H2(g) + 3 C2*", "steps": [{"step": "W(C6H6)2(g) → W(C6H6)2*", "values": "as above"}, {"step": "W(C6H6)2* → W(cyclo[CCHCHCHCHCH])(C6H6)* + H*", "values": "as above"}, {"step": "W(cyclo[CCHCHCHCHCH])(C6H6)* → W(C6H6)* + cyclo[CCHCHCHCHCH]*", "values": "as above"}, {"step": "W(C6H6)* → W* + C6H6*", "values": "as above"}, {"step": "C6H6* → C6H6(g)", "values": "as above"}, {"step": "cyclo[CCHCHCHCHCH]* → CHCHCHCHCCH*", "values": "as above"}, {"step": "CHCHCHCHCCH* → CHCCHCHCCH* + H*", "values": "as above"}, {"step": "CHCCHCHCCH* → CHCCHCHC* + CH*", "values": "as above"}, {"step": "CHCCHCHC* → CCHCHC* + CH*", "values": "as above"}, {"step": "CCHCHC* → CCHCC* + H*", "values": "as above"}, {"step": "CCHCC* → CHC* + C2*", "values": "as above"}, {"step": "CHC* → C2* + H*", "values": "as above"}, {"step": "CH* → C* + H*", "times": "2", "values": "as above"}, {"step": "2 C* → C2*", "values": "as above"}, {"step": "2 H* → H2*", "times": "3", "values": "as above"}, {"step": "H2* → H2(g)", "times": "3", "values": "as above"}, {"step": "W* → W(s)", "values": "as above"}]}, "by_thermodynamics": {"about": "Each reactant's most favourable overall reaction by itself or with the film, whatever its rate, among the calculated solids and this network's gases, by rev-vdW-DF2's free energy at 300 °C.", "W(C6H6)2": {"reaction": "11 W(s) + W(C6H6)2(g) → 12 WC(s) + 6 H2(g)", "electronic energy, and free energy at 200, 300 and 400 °C with each gas at 1 bar, in eV": {"rev-vdW-DF2": [-8.59, -12.39, -12.88, -13.36], "r²SCAN+rVV10": [-8.09, -11.89, -12.38, -12.86], "optB88-vdW": [-8.11, -11.91, -12.4, -12.88], "RPBE": [-4.4, -8.21, -8.69, -9.18]}, "agreement": "The functionals agree on the sign at 300 °C, where they differ by up to 4.19 eV, or 36% of its mean size."}, "N2H4": {"reaction": "4 W(s) + N2H4(g) → 2 W2N(s) + 2 H2(g)", "electronic energy, and free energy at 200, 300 and 400 °C with each gas at 1 bar, in eV": {"rev-vdW-DF2": [-1.82, -2.67, -2.75, -2.83], "r²SCAN+rVV10": [-1.61, -2.46, -2.54, -2.63], "optB88-vdW": [-1.96, -2.81, -2.89, -2.97], "RPBE": [-0.59, -1.44, -1.52, -1.6]}, "agreement": "The functionals agree on the sign at 300 °C, where they differ by up to 1.37 eV, or 56% of its mean size."}}, "decomposition_in_the_gas": {"method": "Single points in Gaussian bases in our DFT code, on PBE0-D3(BJ) structures, for the single steps that a search with the learned potential OrbMol-v2 found likeliest. Saddles have transition-state theory's rates, and bonds that break without one a ceiling, from rejoining at every collision. The rates are for 10 Pa of the vapour in 100 Pa of N2, and are forward ones alone, so less is lost where the products rejoin. Surfaces, chains and routes of several steps aren't counted, and can be far faster. Against 5 measured rates of silanes' and aluminium alkyls' eliminations at high pressure, the rates were off by a mean factor of 18.1 in ωB97M-V, 19.8 in PBE0-D3(BJ) and 86.0 in r²SCAN-D4. As free-energy barriers, in ωB97M-V, 8 differences between them of over 0.2 eV (0.68 on average) were 29% off, and 100% had the right sign. So ωB97M-V missed our pass mark (tenfold, with differences under 50% off and 85% right in sign). No transition metal's rate was checked, nor the slowing at low pressure. These rates aren't in the simulation.", "W(C6H6)2": {"fastest_at_400_°C": "W(C6H6)2 → W(C6H6) + C6H6", "log10 of a ceiling on the calculated channels' forward rate per second at 200, 300 and 400 °C": {"ωB97M-V": [-22.9, -15.5, -10.2], "PBE0-D3(BJ)": [-22.8, -15.4, -10.2], "r²SCAN-D4": [-22.5, -15.1, -10.0], "ωB97M(2)": [-27.0, -18.9, -13.1]}}, "N2H4": {"fastest_at_400_°C": "N2H4 → 2 NH2", "doubts": ["The total lacks N2H4 → NHNH + H2, which has no rate but may be faster."], "log10 of a ceiling on the calculated channels' forward rate per second at 200, 300 and 400 °C": {"ωB97M-V": [-16.7, -11.6, -8.0], "PBE0-D3(BJ)": [-16.1, -11.1, -7.6], "r²SCAN-D4": [-13.5, -9.0, -5.9], "ωB97M(2)": [-16.8, -11.7, -8.1], "CCSD(T)": [-15.6, -10.7, -7.3]}}}}, "simulated_growth": {"about": "Simulated every 25 °C. Growth is the metal's atoms a nm² in the last cycle, and counts from 0.15. It's unlimited, as in chemical vapour deposition, if it's over 30 or if a dose of the precursor by itself still deposits over a quarter as much after 200 to 1,900 s of it, on the shared steps, which lack any traps or routes that this cycle's add. That deposit may then still be changing, by tenfold or more. What one reactant deposits otherwise is named at about that share, and etching is a net loss of the metal. Such rates assume an endless supply of gas. Self-limited growth needn't be saturated, since the cycle may clear the residues that stop a reactant by itself. A window is where growth is self-limited, the metal's share of the deposit is within 9 at.% of the film's, the precursor doesn't go on depositing with its residues, and no foreign solid is named. One is named only if it's favoured at the end of every dose (in unlimited growth, of the precursor's), among the elements and the incomplete set of compounds, nearly all binary, that were calculated. The face also has to hold over one atom a nm² of each of its foreign elements, even if only in whole ligands, so a solid may be favoured within a window too. Of several, the one that gains most for each of its atoms is named, though another may be more stable. All four functionals put every checked deposition from a halide, a carbonyl or RuO4 too far uphill, by about half of its enthalpy's mean size, so a lack of growth, or etching, may be false even where they agree.", "doubt": "The precursor's carbon has no sink in the model's main runs, so any that stays shuts the face, and limits the growth by assumption. A lack of deposition by the precursor alone, or a window's upper end, is therefore no sign that it's stable. In the other limit, if its carbon can also become graphite with no barrier, which may be too easy, the precursor alone first goes on depositing at 200 °C in rev-vdW-DF2. Only bare C atoms and chains become graphite, so any other fragments can jam the face, and delay that by over 100 K. Near or below the simulated amounts of NH* and N*, DFT's layers rebuild the face or react, so their saturation is unsure, and a real face may go on reacting.", "rev-vdW-DF2": {"outcomes": {"50 to 150 °C": "no growth of W, with solid WC favoured", "175 to 275 °C": "no growth of W, with solid C favoured", "300 to 550 °C": "no growth of W, with solid WC favoured", "575 to 650 °C": "self-limited growth, with solid WC favoured"}, "°C": [100, 150, 200, 250, 300, 350, 400], "W in a cycle": [0, 0, 0, 0, 0, 0, 0.017], "W from the precursor alone, with no sink for its carbon": [0, 0, 0, 0, 0, 0, 0], "W from the precursor alone, if its residues can form solids, and its carbon graphite, with no barrier": [0, 0, 3.9, 260, 720, 500, 290], "C left in broken ligands by its first dose": [8.3, 8.3, 8.3, 15, 14, 14, 14], "at_400_°C_where_the_cycles_give_no_growth": {"left_on_each_nm2": {"N*": 8.3, "C2*": 6.9, "C*": 0.13}, "most_limiting_step": "HCN* → HCN(g), in the dose and purge of N2H4. Its barrier on the bare face is 3.62 eV. Made ten times faster both ways, it raises the growth a few cycles later from 0.017 to 0.032, the most of 30 tried that pile up no residue. Over the last 20 of 200 more cycles the mean growth is 0.032 with that haste, and 0.017 without."}}, "r²SCAN+rVV10": {"outcomes": {"50 to 150 °C": "no growth of W, with solid WC favoured", "175 to 250 °C": "no growth of W, with solid C favoured", "275 to 650 °C": "no growth of W, with solid WC favoured"}, "°C": [100, 150, 200, 250, 300, 350, 400], "W in a cycle": [0, 0, 0, 0, 0, 0, 0], "W from the precursor alone, with no sink for its carbon": [0, 0, 0, 0.021, 0, 0, 0], "W from the precursor alone, if its residues can form solids, and its carbon graphite, with no barrier": [0, 0, 0.024, 1.6, 90, 140, 100], "C left in broken ligands by its first dose": [8.3, 8.3, 8.3, 12, 13, 14, 14], "at_400_°C_where_the_cycles_give_no_growth": {"left_on_each_nm2": {"N*": 9.9, "C2*": 6.8, "CN*": 0.2}, "most_limiting_step": "HCN* → HCN(g), in the dose and purge of N2H4. Its barrier on the bare face is 4.06 eV. Made ten times faster both ways, it raises the growth a few cycles later from 0.001 to 0.0017, the most of 28 tried that pile up no residue. Over the last 20 of 200 more cycles the mean growth is 0.0024 with that haste, and 0.001 without."}}, "optB88-vdW": {"outcomes": {"50 to 100 °C": "no growth of W, with solid WC favoured", "125 to 225 °C": "no growth of W, with solid C favoured", "250 to 275 °C": "no growth of W, with solid WC favoured", "300 to 375 °C": "no growth of W, with solid C favoured", "400 to 500 °C": "no growth of W, with solid WC favoured", "525 to 650 °C": "self-limited growth, with solid WC favoured"}, "°C": [100, 150, 200, 250, 300, 350, 400], "W in a cycle": [0, 0, 0, 0, 0, 0, 0.032], "W from the precursor alone, with no sink for its carbon": [0, 0, 0, 0, 0, 0, 0], "W from the precursor alone, if its residues can form solids, and its carbon graphite, with no barrier": [0, 1.4, 15, 140, 180, 120, 79], "C left in broken ligands by its first dose": [8.3, 14, 14, 14, 13, 13, 13], "at_400_°C_where_the_cycles_give_no_growth": {"left_on_each_nm2": {"N*": 8.3, "C2*": 6.8, "C*": 0.19}, "most_limiting_step": "N2H4* → NH2NH* + H*, in the dose and purge of N2H4. Its barrier on the bare face is 0.62 eV. Made ten times faster both ways, it raises the growth a few cycles later from 0.032 to 0.076, the most of 30 tried that pile up no residue. Over the last 20 of 200 more cycles the mean growth is 0.077 with that haste, and 0.032 without."}}, "RPBE": {"outcomes": {"50 to 425 °C": "no growth of W", "450 to 575 °C": "no growth of W, with solid WC favoured", "600 to 650 °C": "no growth of W"}, "°C": [100, 150, 200, 250, 300, 350, 400], "W in a cycle": [0, 0, 0, 0, 0, 0, 0.0054], "W from the precursor alone, with no sink for its carbon": [0, 0, 0, 0, 0, 0, 0.0057], "W from the precursor alone, if its residues can form solids, and its carbon graphite, with no barrier": [0, 0, 0, 0, 0, 0, 0.0057], "C left in broken ligands by its first dose": [0, 0, 0, 0.0078, 0.019, 0.04, 0.078], "at_400_°C_where_the_cycles_give_no_growth": {"left_on_each_nm2": {"N*": 7.8, "CN*": 1.6, "C2*": 1.1, "C*": 0.16}, "most_limiting_step": "The face is still slowly filling with C, of which the doses remove less than they bring."}}, "rev-vdW-DF2, if every adsorbate crowds every other": {"50 to 125 °C": "no growth of W", "150 to 175 °C": "no growth of W, with solid W2N favoured", "200 to 400 °C": "no growth of W, with solid C favoured", "425 to 500 °C": "no growth of W, with solid WC favoured", "525 to 550 °C": "self-limited growth, with solid WC favoured", "575 to 650 °C": "self-limited growth"}}, "one_simulated_cycle": {"about": "Cycle 3 of rev-vdW-DF2's simulation at 575 °C, on each nm². Only the largest amounts are given.", "doses": [{"dose": "W(C6H6)2", "gases_given_off_less_taken_up": {"H2(g)": 0.55, "W(C6H6)2(g)": -0.17, "C6H6(g)": 0.15}, "left_after_its_purge": {"N*": 7.1, "C2*": 7.0, "C*": 0.094}}, {"dose": "N2H4", "gases_given_off_less_taken_up": {"H2(g)": 8500, "N2H4(g)": -4200, "N2(g)": 4200, "HCN(g)": 1.1}, "left_after_its_purge": {"N*": 7.1, "C2*": 6.3, "C*": 0.34}}]}, "simulated_window_up_to_400_°C": {"rev-vdW-DF2": "none", "r²SCAN+rVV10": "none", "optB88-vdW": "none", "RPBE": "none", "agreement": "No functional has one.", "rev-vdW-DF2, if every adsorbate crowds every other": "none"}}